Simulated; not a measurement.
{"formula": "Ba4As2BrCl", "space_group": "P2/m", "property": "Bader charges", "method": {"name": "r²SCAN+rVV10, with Bader's analysis of the density", "program": "our DFT code", "known_error": "In our tests on over 100 crystals, our DFT code's and VASP's mean charges of an element differed by 0.01 e in the median, and by about 0.3 e at most, in perchlorates, where our DFT code's match a calculation with all the electrons."}, "notes": ["A Bader charge is not an oxidation state: in a salt it's usually smaller, and in an alloy it also counts how the atoms share the space.", "Our own script averages the atoms' charges, and gives any maximum of the density on a bond between two like atoms of a non-metal or metalloid to those atoms.", "The remaining notes are on the crystal's structure and ground state.", "The gap in r²SCAN+rVV10 is typically 20 to 30% too narrow, by our tests."], "structure": {"cell": {"a": 8.218, "b": 4.744, "c": 8.076, "beta": 109.82}, "sites": [["Ba", "2m", 0.2608, 0, 0.7751], ["Ba", "2n", 0.2446, 0.5, 0.2266], ["As", "1a", 0, 0, 0], ["As", "1e", 0.5, 0.5, 0], ["Br", "1f", 0, 0.5, 0.5], ["Cl", "1g", 0.5, 0, 0.5]], "relaxed_in": "r²SCAN+rVV10", "starting_structure": "a calculated one from the Alexandria database"}, "values": {"mean_charges_e": {"Ba": 1.37, "As": -1.87, "Br": -0.85, "Cl": -0.88}, "mean_basin_volumes_Å3": {"Ba": 30.3, "As": 46.9, "Br": 42.8, "Cl": 38.5}}, "ground_state": {"method": "r²SCAN+rVV10", "program": "our DFT code", "energy_above_hull_meV_per_atom": 3, "magnetic_order": "none"}, "run_times": {"this_property": ["Our DFT code, r²SCAN+rVV10 single point with Bader charges (8 atoms, 140 k-points): 36 s on 4 vCPUs (Intel Xeon)."]}}